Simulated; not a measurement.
{"formula": "Rb4Bi3UTe8", "space_group": "R-3m", "property": "relaxed structure and formation energy", "method": {"name": "r²SCAN+rVV10", "program": "dft", "known_error": "On compounds of Pa to Cm in our tests, with or without rVV10, it missed over 50 measured formation enthalpies by 0.07 to 0.08 eV per atom and 147 volumes by 2.2% on average. Its competing phases and elements may have used any of our builds. Put on one zero, their energies agreed within 0.13 meV per atom in nine of ten, but about one magnetic run in fifty ended in another state."}, "notes": ["A learned potential took the relaxation's first steps, and DFT finished it. No distortion of lower symmetry was looked for, except any that an order of spins or orbitals brings, so the crystal may be unstable against one.", "The values with spin–orbit coupling rest on a further run, with no atom moved and the spins started along c. All the others leave it out. With Pa to Cm we haven't tested the coupling's effect on the formation energy against measurement, and it can differ much between functionals and between programs.", "The hull is built from a list of measured and predicted phases of these elements, in the same method. Most of those were relaxed by a learned potential and then loosely by DFT, which in a few left the potential's cell as it was.", "In our tests the cohesive energies of Th to Cm missed by up to 1 eV per atom.", "Without spin–orbit coupling, which lowers free atoms of Tl, Pb, Bi and Po, the cohesive energy is too high.", "A label such as Rb1 counts that element's sites, in the structure's order.", "The formation energy is relative to bcc Rb, rhombohedral Bi, α-U and trigonal Te.", "Our list of phases has no other structure of this formula, so none was compared.", "A partly filled 5f shell has several states in r²SCAN, and a calculation can end in one that is up to 0.1 eV per atom above the lowest, with another gap and another ranking of the magnetic orders.", "The moments on uranium are the spins alone, without the orbital moment, which opposes the spin and is usually as large or larger. The real moments on uranium, and their order, may be quite different, or they may vanish.", "Uranium has no stable isotope, so this crystal is radioactive.", "Without spin–orbit coupling, the gap in r²SCAN+rVV10 of a compound of Pb, Bi or Po can be far wider than the real one, as it is in PbTe and Bi₂Te₃.", "With spin–orbit coupling a gap in r²SCAN+rVV10 is usually too narrow, so it needn't be nearer the real one than the gap without.", "r²SCAN+rVV10 can choose the wrong magnetic order, or give one to a crystal that really has none."], "structure": {"cell": {"a": 9.152, "c": 25.459}, "sites": [["Rb", "3a", 0, 0, 0], ["Rb", "9e", 0.5, 0, 0], ["Bi", "9d", 0.5, 0, 0.5], ["U", "3b", 0, 0, 0.5], ["Te", "6c", 0, 0, 0.2349], ["Te", "18h", 0.1669, 0.8331, 0.569]], "relaxed_in": "r²SCAN+rVV10", "before_relaxation": {"source": "a calculated one from the Alexandria database", "space_group": "R-3m", "cell": {"a": 9.318, "c": 25.6}, "sites": [["Rb", "3a", 0, 0, 0], ["Rb", "9e", 0.5, 0, 0], ["Bi", "9d", 0.5, 0, 0.5], ["U", "3b", 0, 0, 0.5], ["Te", "6c", 0, 0, 0.2337], ["Te", "18h", 0.1648, 0.8352, 0.5671]]}}, "values": {"formation_energy_eV_per_atom": -0.853, "energy_above_hull_meV_per_atom": 4, "cohesive_energy_eV_per_atom": 3.17, "band_gap_eV": 0.3, "density_g_per_cm3": 6.01, "volume_Å3_per_atom": 38.47, "magnetic_order": "antiferromagnetic", "kind_of_order_is_decided_in_this_method": true, "net_moment_μB_per_formula_unit": 0.0, "formation_energy_with_spin_orbit_eV_per_atom": -0.799, "band_gap_with_spin_orbit_eV": 0.0, "dimensions_of_bonding": 3, "is_polar": false, "nearest_neighbours_Å": {"Bi–Te": 3.16, "U–Te": 3.18, "Rb–Te": 3.63}, "neighbours": {"Rb1": "6 Te at 3.63 Å [RbTe₆ octahedron, angles 78 to 102°]", "Rb2": "6 Te (4 at 3.63 and 2 at 3.64 Å) [RbTe₆ octahedron, angles 78 to 102°]", "Bi": "6 Te (2 at 3.16 and 4 at 3.17 Å) [BiTe₆ octahedron]", "U": "6 Te at 3.18 Å [UTe₆ octahedron]", "Te1": "3 Bi at 3.16 Å and 3 Rb at 3.64 Å", "Te2": "2 Bi at 3.17 Å, 1 U at 3.18 Å and 3 Rb at 3.63 Å"}, "lowest_mixture_of_other_formulas": [{"formula": "RbBiTe2", "space_group": "R-3m", "share_of_atoms": 0.75, "formation_energy_eV_per_atom": -0.727, "structure_is_by_analogy": true}, {"formula": "RbUTe2", "space_group": "R-3m", "share_of_atoms": 0.25, "formation_energy_eV_per_atom": -1.246, "structure_is_from": "Alexandria"}], "energy_above_that_mixture_meV_per_atom": 4}, "notes_on_the_results": {"notes": ["Through its 6 Te, Bi shares edges with 4 Bi and 2 U. Through its 6 Te, U shares edges with 6 Bi. That count leaves out Rb.", "Whether the band gap is direct is left open, since the calculated cell, of 32 atoms, is nearly 8 copies of a smaller one, whose bands it folds together.", "With spin–orbit coupling it has no gap, as the valence and conduction bands touch."]}, "run_times": {"relaxation_and_ground_state": ["The learned potential PET-OMat, first guess at the structure, which DFT may not use (16 atoms): 10 s on 4 vCPUs (AMD EPYC).", "r²SCAN+rVV10 single point (16 atoms, 16 k-points, spin-polarised): 2.2 min on 4 vCPUs (Intel Xeon).", "r²SCAN+rVV10 single point, 6 runs (spin-polarised): from 38 s (16 atoms, 4×4×4 k-mesh, light settings) to 2.9 min (32 atoms, 32 k-points, light settings) on 16 vCPUs, summing to 9.5 min.", "r²SCAN+rVV10 relaxation, 3 runs (spin-polarised): from 2.7 min (16 atoms, 50 k-points, 7 steps) to 7.4 min (32 atoms, 32 k-points, 2 steps) on 16 vCPUs, summing to 13 min.", "r²SCAN+rVV10 single point (16 atoms, 50 k-points, light settings): 24 s on 4 vCPUs (Intel Xeon).", "r²SCAN+rVV10 single point with band energies, 4 runs (32 atoms, spin-polarised): from 3.2 min (12 k-points, bands at 10 k-points) to 16 min (32 k-points, bands at 55 k-points) on 16 vCPUs, summing to 31 min.", "r²SCAN+rVV10+SOC single point with band energies (32 atoms, 12 k-points, bands at 10 k-points): 4.5 min on 16 vCPUs (Intel Xeon).", "Together these used 16 vCPU-hours."]}}